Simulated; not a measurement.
{"material": "Yb on GaN(10-10)", "family": "contacts to nitride semiconductors", "design": {"semiconductor": "GaN", "face": "(10-10)", "contact": "Yb"}, "name": "Yb on GaN(10-10)", "semiconductor": "GaN", "semiconductor_face": "(10-10)", "contact": "Yb", "contact_structure": "fcc", "contact_space_group": "Fm-3m", "spin": "none, so any magnetic order is left out", "terminating_element": null, "segregated_element": null, "method": "Periodic cells of alternating semiconductor and contact, each with two interfaces and its own orientation of the contact, which takes the strain. The learned potential PET-MAD chose each cell's endings and arrangement. Our DFT code then relaxed all but the semiconductor's middle in r²SCAN (PAW, 480 eV). A barrier joins r²SCAN's Fermi level to the bulk's HSE06 band edges through the electrostatic potential in that middle, with spin–orbit coupling in the valence edge. It and the interface energy are means of the cell's two interfaces. The interface energy is against the bulk semiconductor and the strained contact, whose strain energy is r²SCAN's, at the chemical potentials given, which are in the middle of any range that is left free, and against the pure element for any added atoms. What any stress in that crystal adds to their difference is taken out. The comparison with measurements doesn't test that strain energy. The interface energy with no reservoir has each cell at the potentials that favour it least, of those that the two crystals allow. A relaxation has settled once its forces are under 0.12 eV/Å and the next step promises under 0.03 eV, or once they are under 0.35 eV/Å and two steps have gained under 0.03 eV.", "check_against_measurements": {"summary": "This method failed its comparison with measurements on such contacts. Against published electron barriers of 13 contacts on GaN and AlN, it was 1.16 eV off (root mean square), though studies of n-type and p-type layers differ by more than that among themselves. Within one study, the difference between two contacts was 1.00 eV off, which is worse than the 0.42 eV of predicting none. AlGaN₂, BN, most compounds and interface energies are unchecked. That comparison came before the search was made to favour stoichiometric faces, and a rerun of most of its cases was still worse than predicting none. The calculated gaps of GaN and AlN are 3.15 and 5.61 eV, against a measured 3.43 (Liu et al., MRS Proceedings) and 6.02 (Physical Review B 82, 075208, 2010). So these values are this method's, and aren't known to be a real contact's.", "properties": {}}, "notes": ["every interface is clean and at 0 K; the search lets the outer 3 to 4 Å of each crystal mix, which for a reactive metal can take up most or all of the contact, as that may be only 11 Å thick", "the search is short and can miss the lowest arrangement, and the barriers have no image lowering or band bending", "the k-mesh is shifted to leave out the zone's centre, so states at a band's very edge aren't sampled; a negative barrier means that the Fermi level lies in the band, and its size is rough", "VASP supplied the band edges' small steps from the k-mesh to the true extrema, and the spin–orbit shift", "in choosing the cells, any more or less N than a stoichiometric face has was priced at whichever end of the semiconductor's range of chemical potentials favours it least"], "caution": "Some of these results are doubtful; see the notes after them.", "electron_barrier_eV": 0.78, "hole_barrier_eV": 2.37, "hse06_band_gap_eV": 3.15, "interface_energy_J_per_m2": -0.18, "interface_energy_with_no_reservoir_J_per_m2": -0.1, "values_are": "means over the cells", "cells_without_a_result": 0, "barrier_standard_error_eV": 0.19, "barrier_standard_error_is": "from the 0.27 eV by which such a contact's cells usually scatter", "chemical_potentials_against_the_elements_eV": {"Ga": -0.65, "N": -0.65, "Yb": 0.0}, "cells": [{"contact_face": "(311)", "contact_strains_percent": [0.1, -1.7], "area_angstrom2": 66.2, "formula": "Ga68N70Yb26", "electron_barrier_eV": 0.62, "hole_barrier_eV": 2.53, "interface_energy_J_per_m2": -0.68, "k_mesh": [4, 4, 1], "largest_force_eV_per_angstrom": 0.367, "relaxation_settled": false, "thickest_mixed_layer_angstrom": 2.8, "contact_atoms": 26, "contact_atoms_over_3.6_angstrom_from_the_semiconductors": 6, "structure_from_the_learned_potential": {"lattice_angstrom": [[-6.377, 0.0, 0.0], [-3.188, -10.388, 0.0], [3.023, -0.481, 38.941]], "species": ["Yb", "Yb", "Yb", "Ga", "Yb", "Yb", "Yb", "Yb", "N", "N", "N", "Yb", "Yb", "Yb", "Yb", "N", "N", "Ga", "Ga", "Ga", "Ga", "N", "N", "N", "Ga", "N", "N", "N", "Ga", "Ga", "Ga", "Ga", "N", "Ga", "Ga", "Ga", "N", "N", "N", "N", "N", "N", "N", "Ga", "Ga", "Ga", "Ga", "Ga", "N", "Ga", "N", "Ga", "N", "Ga", "N", "Ga", "N", "Ga", "N", "Ga", "N", "Ga", "N", "Ga", "N", "Ga", "N", "Ga", "N", "Ga", "N", "Ga", "N", "Ga", "N", "Ga", "N", "Ga", "N", "Ga", "N", "Ga", "N", "Ga", "N", "Ga", "N", "Ga", "N", "Ga", "N", "Ga", "N", "Ga", "N", "Ga", "N", "Ga", "N", "Ga", "N", "Ga", "N", "Ga", "N", "Ga", "N", "Ga", "N", "Ga", "N", "Ga", "Ga", "Ga", "Ga", "N", "N", "N", "N", "N", "N", "Ga", "N", "Ga", "N", "Ga", "Ga", "Ga", "Ga", "N", "Ga", "N", "Ga", "N", "N", "N", "N", "Ga", "Ga", "Ga", "Ga", "N", "N", "Yb", "Yb", "Yb", "N", "N", "N", "Yb", "Ga", "Ga", "Ga", "Yb", "Yb", "Yb", "Yb", "Yb", "Yb", "Yb", "Yb", "Yb", "Yb", "Yb"], "cartesian_positions_angstrom": [[-4.038, -5.513, -17.268], [-3.862, -1.792, -16.261], [-7.898, -7.981, -15.795], [-4.897, -7.74, -14.847], [-6.828, -4.267, -15.01], [-0.582, -0.444, -14.503], [-3.367, -5.36, -13.616], [-6.642, -9.854, -13.04], [-1.4, -0.324, -12.184], [-1.559, -4.529, -12.241], [-4.821, -4.51, -12.041], [-6.398, -6.409, -12.208], [-3.121, -2.688, -11.852], [-3.358, -8.518, -11.88], [-6.359, -2.672, -11.811], [-4.784, -7.168, -10.28], [-7.991, -7.15, -10.298], [-4.742, -5.157, -10.202], [-1.654, -5.14, -10.241], [-1.593, -0.222, -10.199], [-4.758, -0.11, -10.09], [-4.778, -2.026, -10.007], [-1.598, -2.12, -9.943], [-3.2, -9.726, -9.328], [-6.378, -7.803, -9.317], [-6.34, -9.787, -9.277], [-6.386, -4.597, -9.245], [-3.195, -4.577, -9.204], [-3.186, -7.699, -9.194], [-3.195, -2.633, -8.994], [-6.377, -2.662, -8.995], [-6.382, -5.238, -7.396], [-6.38, -7.189, -7.432], [-6.382, 0.025, -7.395], [-3.177, 0.011, -7.372], [-3.187, -5.204, -7.347], [-3.189, -7.154, -7.363], [-6.371, -1.934, -7.253], [-3.195, -1.945, -7.237], [-7.972, -9.744, -6.473], [-1.586, -4.563, -6.451], [-4.796, -4.565, -6.455], [-4.777, -9.741, -6.462], [-7.958, -7.793, -6.457], [-4.797, -7.79, -6.458], [-1.589, -2.604, -6.373], [-4.788, -2.605, -6.364], [-1.591, -5.199, -4.596], [-7.969, -7.156, -4.619], [-4.785, -5.2, -4.598], [-4.786, -7.155, -4.619], [-7.972, -10.378, -4.605], [-4.784, -1.945, -4.566], [-4.78, -10.379, -4.599], [-1.594, -1.947, -4.571], [-3.188, -7.789, -3.682], [-3.188, -9.746, -3.682], [-6.377, -7.789, -3.682], [-6.377, -9.746, -3.682], [-6.377, -2.595, -3.682], [-6.377, -4.552, -3.682], [-3.188, -2.595, -3.682], [-3.188, -4.552, -3.682], [-6.377, -5.192, -1.841], [-6.377, -7.148, -1.841], [-3.188, -5.192, -1.841], [-3.188, -7.148, -1.841], [-6.377, -10.386, -1.841], [-3.188, -1.955, -1.841], [-3.188, -10.386, -1.841], [-6.377, -1.955, -1.841], [-7.971, -7.789, -0.92], [-7.971, -9.746, -0.92], [-4.783, -7.789, -0.92], [-4.783, -9.746, -0.92], [-4.783, -2.595, -0.92], [-4.783, -4.552, -0.92], [-1.594, -2.595, -0.92], [-1.594, -4.552, -0.92], [-4.783, -5.192, 0.92], [-4.783, -7.148, 0.92], [-1.594, -5.192, 0.92], [-7.971, -7.148, 0.92], [-4.783, -10.386, 0.92], [-1.594, -1.955, 0.92], [-7.971, -10.386, 0.92], [-4.783, -1.955, 0.92], [-6.377, -7.789, 1.841], [-6.377, -9.746, 1.841], [-3.188, -7.789, 1.841], [-3.188, -9.746, 1.841], [-3.188, -2.595, 1.841], [-3.188, -4.552, 1.841], [-6.377, -2.595, 1.841], [-6.377, -4.552, 1.841], [-3.188, -5.192, 3.682], [-3.188, -7.148, 3.682], [-6.377, -5.192, 3.682], [-6.377, -7.148, 3.682], [-3.188, -10.386, 3.682], [-6.377, -1.955, 3.682], [-6.377, -10.386, 3.682], [-3.188, -1.955, 3.682], [-4.786, -7.793, 4.592], [-4.785, -9.75, 4.614], [-7.966, -7.792, 4.59], [-7.971, -9.748, 4.61], [-1.591, -2.588, 4.601], [-1.593, -4.544, 4.582], [-4.786, -2.589, 4.602], [-4.784, -4.545, 4.581], [-4.786, -5.189, 6.395], [-7.962, -5.185, 6.398], [-4.776, -0.001, 6.444], [-1.609, 0.001, 6.451], [-7.951, -7.146, 6.438], [-4.79, -7.15, 6.442], [-1.59, -1.951, 6.462], [-4.792, -1.952, 6.464], [-3.188, -4.538, 7.279], [-6.373, -4.534, 7.305], [-3.176, -7.793, 7.308], [-3.19, -9.743, 7.351], [-3.189, -2.584, 7.36], [-6.386, -9.763, 7.399], [-6.374, -7.815, 7.372], [-6.382, -2.573, 7.403], [-3.182, -5.204, 9.065], [-6.367, -5.228, 9.085], [-3.168, -7.151, 9.141], [-9.559, -10.296, 9.189], [-3.198, -1.954, 9.226], [-3.223, 0.012, 9.271], [-6.356, -7.174, 9.245], [-6.383, -1.909, 9.324], [-1.589, -4.589, 10.025], [-4.773, -4.641, 10.053], [-4.7, -7.809, 10.095], [-4.748, -2.676, 10.116], [-1.643, -2.652, 10.145], [-8.01, -7.694, 10.177], [-4.806, -9.779, 10.222], [-7.988, -9.708, 10.268], [-6.37, -0.685, 11.969], [-3.163, -4.712, 11.982], [-6.368, -4.594, 11.955], [-4.789, -2.604, 12.086], [-8.062, -7.045, 12.089], [-1.662, -2.613, 12.231], [-6.409, -9.054, 12.23], [-3.466, -7.804, 12.521], [-3.32, -1.756, 12.925], [-4.874, -6.411, 14.036], [-7.83, -6.716, 14.564], [-1.042, -2.689, 14.76], [-4.284, -0.789, 15.918], [-4.322, -9.021, 15.531], [-4.238, -4.705, 16.349], [-1.331, -0.369, 18.962], [-7.411, -7.991, 17.951], [-7.403, -4.154, 18.369], [-4.169, -3.002, 20.321], [-4.78, 0.69, 21.245], [-4.215, -6.826, 19.672]]}, "structure_relaxed_in_r2scan": {"lattice_angstrom": [[-6.377, 0.0, 0.0], [-3.188, -10.388, 0.0], [3.108, -0.75, 37.675]], "species": ["Yb", "Yb", "Yb", "Ga", "Yb", "Yb", "Yb", "Yb", "N", "N", "N", "Yb", "Yb", "Yb", "Yb", "N", "N", "Ga", "Ga", "Ga", "Ga", "N", "N", "N", "Ga", "N", "N", "N", "Ga", "Ga", "Ga", "Ga", "N", "Ga", "Ga", "Ga", "N", "N", "N", "N", "N", "N", "N", "Ga", "Ga", "Ga", "Ga", "Ga", "N", "Ga", "N", "Ga", "N", "Ga", "N", "Ga", "N", "Ga", "N", "Ga", "N", "Ga", "N", "Ga", "N", "Ga", "N", "Ga", "N", "Ga", "N", "Ga", "N", "Ga", "N", "Ga", "N", "Ga", "N", "Ga", "N", "Ga", "N", "Ga", "N", "Ga", "N", "Ga", "N", "Ga", "N", "Ga", "N", "Ga", "N", "Ga", "N", "Ga", "N", "Ga", "N", "Ga", "N", "Ga", "N", "Ga", "N", "Ga", "N", "Ga", "N", "Ga", "Ga", "Ga", "Ga", "N", "N", "N", "N", "N", "N", "Ga", "N", "Ga", "N", "Ga", "Ga", "Ga", "Ga", "N", "Ga", "N", "Ga", "N", "N", "N", "N", "Ga", "Ga", "Ga", "Ga", "N", "N", "Yb", "Yb", "Yb", "N", "N", "N", "Yb", "Ga", "Ga", "Ga", "Yb", "Yb", "Yb", "Yb", "Yb", "Yb", "Yb", "Yb", "Yb", "Yb", "Yb"], "cartesian_positions_angstrom": [[-3.892, -5.494, -16.856], [-3.942, -1.827, -15.926], [-7.887, -7.973, -15.626], [-4.95, -7.64, -14.662], [-6.813, -4.369, -14.793], [-0.571, -0.417, -14.247], [-3.325, -5.344, -13.419], [-6.614, -9.83, -13.077], [-1.477, -0.009, -12.183], [-1.566, -4.57, -12.158], [-4.811, -4.589, -12.0], [-6.397, -6.409, -12.097], [-3.112, -2.705, -11.859], [-3.366, -8.481, -11.836], [-6.309, -2.848, -11.824], [-4.776, -7.174, -10.248], [-7.98, -7.143, -10.259], [-4.734, -5.184, -10.143], [-1.654, -5.156, -10.185], [-1.615, -0.166, -10.224], [-4.765, -0.078, -10.289], [-4.778, -2.046, -10.091], [-1.593, -2.097, -10.063], [-3.198, -9.733, -9.336], [-6.38, -7.836, -9.301], [-6.368, -9.803, -9.274], [-6.384, -4.575, -9.233], [-3.188, -4.558, -9.184], [-3.176, -7.727, -9.182], [-3.2, -2.602, -9.051], [-6.371, -2.621, -9.056], [-6.383, -5.228, -7.39], [-6.378, -7.18, -7.42], [-6.376, 0.032, -7.428], [-3.189, 0.016, -7.4], [-3.186, -5.197, -7.338], [-3.187, -7.147, -7.355], [-6.375, -1.927, -7.292], [-3.191, -1.942, -7.275], [-7.975, -9.743, -6.475], [-1.584, -4.554, -6.445], [-4.795, -4.556, -6.451], [-4.778, -9.745, -6.471], [-7.956, -7.794, -6.454], [-4.797, -7.795, -6.458], [-1.589, -2.594, -6.396], [-4.788, -2.595, -6.392], [-1.591, -5.197, -4.598], [-7.969, -7.153, -4.613], [-4.786, -5.198, -4.601], [-4.785, -7.153, -4.615], [-7.973, -10.378, -4.614], [-4.784, -1.947, -4.579], [-4.78, -10.378, -4.613], [-1.593, -1.948, -4.58], [-3.188, -7.789, -3.682], [-3.188, -9.746, -3.682], [-6.377, -7.789, -3.682], [-6.377, -9.746, -3.682], [-6.377, -2.595, -3.682], [-6.377, -4.552, -3.682], [-3.188, -2.595, -3.682], [-3.188, -4.552, -3.682], [-6.377, -5.192, -1.841], [-6.377, -7.148, -1.841], [-3.188, -5.192, -1.841], [-3.188, -7.148, -1.841], [-6.377, -10.386, -1.841], [-3.188, -1.955, -1.841], [-3.188, -10.386, -1.841], [-6.377, -1.955, -1.841], [-7.971, -7.789, -0.92], [-7.971, -9.746, -0.92], [-4.783, -7.789, -0.92], [-4.783, -9.746, -0.92], [-4.783, -2.595, -0.92], [-4.783, -4.552, -0.92], [-1.594, -2.595, -0.92], [-1.594, -4.552, -0.92], [-4.783, -5.192, 0.92], [-4.783, -7.148, 0.92], [-1.594, -5.192, 0.92], [-7.971, -7.148, 0.92], [-4.783, -10.386, 0.92], [-1.594, -1.955, 0.92], [-7.971, -10.386, 0.92], [-4.783, -1.955, 0.92], [-6.377, -7.789, 1.841], [-6.377, -9.746, 1.841], [-3.188, -7.789, 1.841], [-3.188, -9.746, 1.841], [-3.188, -2.595, 1.841], [-3.188, -4.552, 1.841], [-6.377, -2.595, 1.841], [-6.377, -4.552, 1.841], [-3.188, -5.192, 3.682], [-3.188, -7.148, 3.682], [-6.377, -5.192, 3.682], [-6.377, -7.148, 3.682], [-3.188, -10.386, 3.682], [-6.377, -1.955, 3.682], [-6.377, -10.386, 3.682], [-3.188, -1.955, 3.682], [-4.786, -7.79, 4.604], [-4.784, -9.747, 4.615], [-7.967, -7.789, 4.603], [-7.971, -9.747, 4.612], [-1.592, -2.589, 4.607], [-1.592, -4.546, 4.595], [-4.786, -2.59, 4.611], [-4.784, -4.546, 4.596], [-4.79, -5.185, 6.426], [-7.962, -5.184, 6.425], [-4.778, 0.006, 6.456], [-1.608, 0.008, 6.461], [-7.955, -7.143, 6.45], [-4.794, -7.144, 6.451], [-1.591, -1.947, 6.462], [-4.796, -1.95, 6.47], [-3.187, -4.538, 7.319], [-6.375, -4.534, 7.354], [-3.185, -7.783, 7.338], [-3.19, -9.734, 7.364], [-3.188, -2.582, 7.369], [-6.386, -9.755, 7.405], [-6.374, -7.806, 7.399], [-6.389, -2.572, 7.416], [-3.183, -5.209, 9.118], [-6.374, -5.232, 9.16], [-3.183, -7.151, 9.171], [-9.571, -10.28, 9.212], [-3.195, -1.945, 9.221], [-3.214, 0.02, 9.285], [-6.366, -7.173, 9.261], [-6.399, -1.898, 9.311], [-1.593, -4.58, 10.112], [-4.771, -4.611, 10.115], [-4.717, -7.782, 10.196], [-4.753, -2.637, 10.106], [-1.658, -2.619, 10.185], [-8.018, -7.704, 10.198], [-4.807, -9.783, 10.242], [-7.984, -9.72, 10.281], [-6.389, -0.72, 11.94], [-3.158, -4.648, 11.981], [-6.334, -4.378, 11.986], [-4.852, -2.521, 12.04], [-8.082, -7.15, 12.102], [-1.647, -2.55, 12.228], [-6.455, -9.091, 12.197], [-3.459, -8.008, 12.595], [-3.481, -1.774, 13.115], [-4.979, -6.497, 13.872], [-7.887, -6.616, 14.316], [-1.158, -2.553, 14.588], [-4.282, -0.931, 16.127], [-4.196, -8.962, 15.432], [-4.295, -4.667, 15.965], [-1.355, -0.418, 18.618], [-7.129, -7.89, 17.493], [-7.424, -4.128, 17.918], [-4.16, -3.119, 19.706], [-4.723, 0.523, 20.429], [-3.936, -6.855, 18.996]]}}, {"contact_face": "(111)", "contact_strains_percent": [0.1, -5.8], "area_angstrom2": 33.1, "formula": "Ga32N32Yb15", "electron_barrier_eV": 0.94, "hole_barrier_eV": 2.22, "interface_energy_J_per_m2": 0.33, "k_mesh": [6, 6, 1], "largest_force_eV_per_angstrom": 0.054, "relaxation_settled": true, "thickest_mixed_layer_angstrom": 0.0, "contact_atoms": 15, "contact_atoms_over_3.6_angstrom_from_the_semiconductors": 9, "structure_from_the_learned_potential": {"lattice_angstrom": [[3.188, 5.194, 0.0], [-3.188, 5.194, 0.0], [-9.511, 1.814, 40.87]], "species": ["Yb", "Yb", "Yb", "N", "N", "Ga", "Ga", "N", "Ga", "N", "Ga", "Ga", "N", "Ga", "N", "N", "N", "Ga", "Ga", "Ga", "N", "Ga", "N", "Ga", "N", "Ga", "N", "Ga", "N", "Ga", "N", "Ga", "N", "Ga", "N", "Ga", "N", "Ga", "N", "Ga", "N", "Ga", "N", "Ga", "N", "Ga", "N", "Ga", "N", "Ga", "N", "Ga", "Ga", "N", "N", "N", "Ga", "N", "Ga", "Ga", "N", "Ga", "N", "Ga", "Ga", "N", "N", "Yb", "Yb", "Yb", "Yb", "Yb", "Yb", "Yb", "Yb", "Yb", "Yb", "Yb", "Yb"], "cartesian_positions_angstrom": [[0.004, 5.285, -13.67], [0.002, 8.664, -12.238], [0.002, 1.997, -11.768], [-1.586, 3.169, -10.167], [1.582, 3.171, -10.169], [1.53, 5.142, -10.196], [-1.532, 5.139, -10.193], [-0.001, 0.644, -9.276], [-0.002, 7.754, -9.208], [-0.002, 5.795, -9.197], [-0.0, 2.62, -9.075], [-0.001, 10.376, -7.393], [0.0, 8.416, -7.376], [-0.0, 5.2, -7.338], [-0.001, 3.248, -7.296], [-1.605, 5.832, -6.453], [1.603, 5.832, -6.452], [-1.581, 7.788, -6.419], [1.581, 7.787, -6.417], [1.598, 5.195, -4.595], [1.597, 3.239, -4.599], [-1.597, 5.196, -4.595], [-1.598, 3.24, -4.598], [0.0, 2.599, -3.682], [0.0, 0.642, -3.682], [0.0, 7.792, -3.682], [0.0, 5.836, -3.682], [0.0, 0.002, -1.841], [0.0, 8.433, -1.841], [0.0, 5.196, -1.841], [0.0, 3.239, -1.841], [1.594, 2.599, -0.92], [-1.594, 5.836, -0.92], [-1.594, 2.599, -0.92], [1.594, 5.836, -0.92], [-1.594, 5.196, 0.92], [-1.594, 3.239, 0.92], [1.594, 5.196, 0.92], [1.594, 3.239, 0.92], [0.0, 7.792, 1.841], [0.0, 5.836, 1.841], [0.0, 2.599, 1.841], [0.0, 0.642, 1.841], [0.0, 5.196, 3.682], [0.0, 3.239, 3.682], [0.0, 0.002, 3.682], [0.0, 8.433, 3.682], [-1.591, 2.6, 4.596], [1.594, 5.838, 4.6], [1.592, 2.6, 4.596], [-1.595, 5.838, 4.599], [-1.597, 5.198, 6.423], [1.599, 5.197, 6.424], [-1.586, 3.242, 6.449], [1.589, 3.242, 6.45], [0.0, 5.84, 7.33], [0.002, 7.793, 7.34], [0.001, 0.649, 7.35], [0.001, 2.607, 7.385], [0.001, 5.225, 9.147], [0.0, 8.432, 9.186], [-0.001, 10.387, 9.158], [0.001, 3.252, 9.264], [1.532, 7.803, 10.199], [-1.533, 7.801, 10.19], [1.58, 5.807, 10.163], [-1.58, 5.805, 10.159], [0.009, 4.642, 12.067], [0.005, 0.837, 11.989], [0.044, 8.0, 13.805], [-3.14, 3.053, 17.843], [-3.139, 6.39, 15.502], [0.044, 4.73, 16.419], [-6.319, 4.946, 20.483], [-3.129, 3.282, 21.757], [-3.134, 6.611, 19.264], [-6.317, 1.638, 23.158], [-6.319, 5.155, 24.515], [-6.318, 8.7, 25.546]]}, "structure_relaxed_in_r2scan": {"lattice_angstrom": [[3.188, 5.194, 0.0], [-3.188, 5.194, 0.0], [-9.503, 2.033, 39.52]], "species": ["Yb", "Yb", "Yb", "N", "N", "Ga", "Ga", "N", "Ga", "N", "Ga", "Ga", "N", "Ga", "N", "N", "N", "Ga", "Ga", "Ga", "N", "Ga", "N", "Ga", "N", "Ga", "N", "Ga", "N", "Ga", "N", "Ga", "N", "Ga", "N", "Ga", "N", "Ga", "N", "Ga", "N", "Ga", "N", "Ga", "N", "Ga", "N", "Ga", "N", "Ga", "N", "Ga", "Ga", "N", "N", "N", "Ga", "N", "Ga", "Ga", "N", "Ga", "N", "Ga", "Ga", "N", "N", "Yb", "Yb", "Yb", "Yb", "Yb", "Yb", "Yb", "Yb", "Yb", "Yb", "Yb", "Yb"], "cartesian_positions_angstrom": [[-0.002, 5.226, -13.378], [0.001, 8.657, -11.976], [0.001, 2.005, -11.687], [-1.583, 3.174, -10.183], [1.584, 3.174, -10.183], [1.518, 5.203, -10.281], [-1.518, 5.202, -10.281], [0.0, 0.675, -9.28], [0.0, 7.742, -9.188], [0.0, 5.791, -9.185], [0.0, 2.649, -9.077], [0.0, 10.397, -7.428], [0.0, 8.435, -7.37], [0.0, 5.207, -7.349], [0.0, 3.258, -7.29], [-1.606, 5.84, -6.451], [1.607, 5.84, -6.451], [-1.581, 7.792, -6.422], [1.581, 7.792, -6.422], [1.599, 5.199, -4.606], [1.598, 3.243, -4.594], [-1.599, 5.199, -4.606], [-1.598, 3.242, -4.594], [0.0, 2.599, -3.682], [0.0, 0.642, -3.682], [0.0, 7.792, -3.682], [0.0, 5.836, -3.682], [0.0, 0.002, -1.841], [0.0, 8.433, -1.841], [0.0, 5.196, -1.841], [0.0, 3.239, -1.841], [1.594, 2.599, -0.92], [-1.594, 5.836, -0.92], [-1.594, 2.599, -0.92], [1.594, 5.836, -0.92], [-1.594, 5.196, 0.92], [-1.594, 3.239, 0.92], [1.594, 5.196, 0.92], [1.594, 3.239, 0.92], [0.0, 7.792, 1.841], [0.0, 5.836, 1.841], [0.0, 2.599, 1.841], [0.0, 0.642, 1.841], [0.0, 5.196, 3.682], [0.0, 3.239, 3.682], [0.0, 0.002, 3.682], [0.0, 8.433, 3.682], [-1.59, 2.6, 4.612], [1.596, 5.836, 4.603], [1.59, 2.6, 4.612], [-1.596, 5.836, 4.603], [-1.599, 5.189, 6.437], [1.601, 5.189, 6.437], [-1.584, 3.234, 6.462], [1.586, 3.234, 6.462], [0.001, 5.837, 7.334], [0.001, 7.787, 7.368], [0.001, 0.641, 7.374], [0.001, 2.603, 7.438], [0.002, 5.224, 9.147], [0.002, 8.391, 9.203], [0.001, 10.338, 9.179], [0.002, 3.255, 9.296], [1.519, 7.827, 10.31], [-1.515, 7.826, 10.308], [1.586, 5.77, 10.214], [-1.583, 5.77, 10.213], [0.003, 4.626, 11.9], [0.002, 0.865, 11.863], [0.016, 8.039, 13.567], [-3.151, 3.089, 17.419], [-3.16, 6.421, 15.31], [0.032, 4.781, 16.051], [-6.33, 4.963, 19.906], [-3.139, 3.288, 21.056], [-3.144, 6.639, 18.821], [-6.326, 1.663, 22.43], [-6.32, 5.18, 23.686], [-6.319, 8.726, 24.52]]}}], "notes_on_the_results": {"notes": ["in cell 1 one or more of the contact's atoms have at least four N neighbours, as in their nitride, which the mixed layer's thickness can miss; the barrier is that of this reacted interface", "the relaxation of cell 1 stopped before it had settled, so those values aren't a fully relaxed interface's", "Yb's 4f shell is in the valence; the metal's lattice, and so the strain energy that the interface energy rests on, depends on how that shell is treated", "a thin film of so reactive a metal may not keep the strain whose energy is taken out of the interface energy, and that strain energy is worth about 0.04 J/m², or 4% of a typical 1 J/m²", "in 1 of its 2 cells the two crystals have mixed, so the interface isn't abrupt: the barrier there is that of the mixed layer found, and not of the contact's own crystal and face, and the interface energy includes the heat of that reaction, as far as this thin cell and short search let it go", "the search could add or remove atoms at the chemical potentials given, as if from a reservoir, and the interface energy includes what that gained; had the two crystals been their only source, with pure elements left over, the same cells would give −0.10 J/m², or less if those elements reacted in turn", "in cells 1 and 2 the thin contact has sheared, changed its structure or lost its order, as most atoms in its middle have left its crystal's sites, and the interface energy includes what that gained", "the learned potential has this contact's own cell up to 9% from r²SCAN's, so its choice of cells is less sure"]}, "run_times": ["structure search with the learned potential PET-MAD, 2 runs (79 to 164 atoms): 456 to 515 s each on 16 vCPUs (AMD EPYC).", "r²SCAN relaxation in our DFT code, 2 runs (79 to 164 atoms): 3,291 to 5,902 s each on 16 vCPUs (AMD EPYC, Intel Xeon).", "r²SCAN single point in our DFT code, 2 runs (79 to 164 atoms): 1,962 to 4,652 s each on 16 vCPUs (AMD EPYC).", "r²SCAN relaxation of the bulk contact, strained and unstrained, in our DFT code, 2 runs (1 atoms): 40 s each on 4 vCPUs (AMD EPYC)."]}